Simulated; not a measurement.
{"formula": "Ag7PbP3S12", "space_group": "P2_1/c", "property": "relaxed structure and ground state", "method": {"name": "LDA", "program": "dft", "in_general": "The crystal is relaxed with density functional theory in a plane-wave PAW code, using LDA, the local density approximation, with spin. DFT starts from a learned potential's guess (PET-MAD or PET-OMat) where that lies near the starting structure, and from the starting structure too where the guess goes far. A few collinear magnetic orders are tried wherever a moment survives, and the relaxation keeps the starting symmetry unless such an order lowers it. All this is at 0 K, for perfectly ordered crystals, without zero-point energy, spin–orbit coupling, a Hubbard U or long-range dispersion forces.", "caveats": ["Spin–orbit coupling, which is left out, may narrow this gap. In our tests on 186 insulators with lead, pooled over methods from PBE and r²SCAN to hybrids and G₀W₀, it took 0.3 eV off the gap in the median, and up to 1.4.", "Its PAW files were made for PBE, and in tests two programs' LDA formation energies typically differed by 0.01 eV per atom, and by 0.02 in oxides."]}, "structure": {"cell": {"a": 10.527, "b": 9.611, "c": 20.711, "beta": 119}, "sites": [["Ag", "4e", 0.0225, 0.111, 0.4261], ["Ag", "4e", 0.0354, 0.6064, 0.5611], ["Ag", "4e", 0.3285, 0.1136, 0.2438], ["Ag", "4e", 0.3289, 0.717, 0.0796], ["Ag", "4e", 0.3515, 0.6376, 0.9117], ["Ag", "4e", 0.3783, 0.5115, 0.5301], ["Ag", "4e", 0.3692, 0.1005, 0.7508], ["Pb", "4e", 0.0667, 0.5216, 0.2824], ["P", "4e", 0.0243, 0.7475, 0.4149], ["P", "4e", 0.3116, 0.7427, 0.7286], ["P", "4e", 0.338, 0.2472, 0.4062], ["S", "4e", 0.0913, 0.2489, 0.6982], ["S", "4e", 0.1192, 0.254, 0.0458], ["S", "4e", 0.1174, 0.2345, 0.3508], ["S", "4e", 0.1387, 0.5593, 0.434], ["S", "4e", 0.1787, 0.599, 0.9587], ["S", "4e", 0.1918, 0.7103, 0.7811], ["S", "4e", 0.2394, 0.5829, 0.1613], ["S", "4e", 0.2839, 0.5809, 0.6564], ["S", "4e", 0.3827, 0.0637, 0.8707], ["S", "4e", 0.4126, 0.2465, 0.0173], ["S", "4e", 0.4346, 0.0892, 0.3784], ["S", "4e", 0.4765, 0.2462, 0.1934]], "relaxed_in": "LDA", "starting_structure": "a measured one from the Crystallography Open Database", "before_relaxation": {"space_group": "P2_1/c", "cell": {"a": 10.74, "b": 9.899, "c": 21.078, "beta": 118.68}, "sites": [["Ag", "4e", 0.0198, 0.1054, 0.4298], ["Ag", "4e", 0.0321, 0.6089, 0.5712], ["Ag", "4e", 0.3215, 0.1099, 0.2414], ["Ag", "4e", 0.3365, 0.6953, 0.0858], ["Ag", "4e", 0.3581, 0.6426, 0.9187], ["Ag", "4e", 0.3824, 0.5097, 0.5307], ["Ag", "4e", 0.3886, 0.1053, 0.7566], ["Pb", "4e", 0.0662, 0.5434, 0.2809], ["P", "4e", 0.0272, 0.7434, 0.417], ["P", "4e", 0.3133, 0.7493, 0.732], ["P", "4e", 0.3305, 0.2486, 0.4052], ["S", "4e", 0.0863, 0.2434, 0.6935], ["S", "4e", 0.1126, 0.2418, 0.0444], ["S", "4e", 0.115, 0.2376, 0.3516], ["S", "4e", 0.1424, 0.567, 0.4332], ["S", "4e", 0.173, 0.6031, 0.9599], ["S", "4e", 0.1973, 0.7095, 0.7837], ["S", "4e", 0.2389, 0.5788, 0.1696], ["S", "4e", 0.286, 0.5947, 0.66], ["S", "4e", 0.3788, 0.0693, 0.8726], ["S", "4e", 0.4021, 0.2494, 0.0137], ["S", "4e", 0.4211, 0.092, 0.3771], ["S", "4e", 0.4795, 0.2376, 0.1927]]}}, "values": {"volume_Å3_per_atom": 19.92, "density_g_per_cm3": 5.22, "formation_energy_eV_per_atom": -0.232, "band_gap_eV": 1.44, "least_direct_gap_eV": 1.44, "magnetic_order": "none"}, "measured": ["The calculation began from the structure of COD 4344998 (Fan et al., Inorganic Chemistry, 2017, doi:10.1021/acs.inorgchem.6b02667)."], "notes_on_the_results": {"notes": ["Relaxed Ag₇PbP₃S₁₂: space group P2_1/c, 92 atoms in the primitive cell, 19.92 Å³ per atom, 5.22 g/cm³", "Neighbours: Ag1 and Ag3 have 4 S at 2.46 to 2.59 Å and 1 Ag at 2.77 to 2.82 Å [AgS₄, with angles of 91 to 125°]. Ag2 has 5 S (3 at 2.41 to 2.47 and 2 at 3.33 Å) and 2 Ag at 2.82 and 3.05 Å [2 more S at 3.62 to 3.68 Å]. Ag4 has 4 S at 2.49 to 2.69 Å and 1 Ag at 2.94 Å [AgS₄, with angles of 76 to 136°]. Ag5 has 4 S at 2.46 to 2.56 Å [AgS₄, with angles of 95 to 124°]. Ag6 has 4 S (3 at 2.38 to 2.54 and 1 at 3.29 Å) and 1 Ag at 2.94 Å [AgS₄, with angles of 83 to 157°; 1 more S at 3.40 Å]. Ag7 has 5 S (3 at 2.44 to 2.48 and 2 at 2.95 to 3.20 Å) and 1 Ag at 2.77 Å [1 more S at 3.64 Å]. Pb has 8 S at 2.87 to 3.26 Å [1 more S at 3.79 Å]. P1, P2 and P3 have 4 S at 2.03 to 2.10 Å. S1 has 1 P at 2.05 Å, 2 Ag at 2.57 and 2.95 Å and 2 Pb at 2.90 and 3.21 Å. S2, S10 and S12 have 1 P at 2.03 to 2.04 Å and 2 Ag at 2.46 to 2.59 Å. S3 has 1 P at 2.04 Å, 2 Ag at 2.52 and 3.33 Å and 2 Pb at 3.03 and 3.22 Å. S4 and S9 have 1 P at 2.10 Å, 2 Ag at 2.38 to 2.47 Å and 1 Pb at 2.87 to 3.03 Å. S5, S7 and S11 have 1 P at 2.05 to 2.07 Å and 3 Ag at 2.44 to 2.64 Å. S6 has 1 P at 2.05 Å, 1 Ag at 2.49 Å (P–S–Ag 111°) and 2 Pb at 2.90 and 3.26 Å. S8 has 1 P at 2.08 Å and 5 Ag (3 at 2.41 to 2.69 and 2 at 3.20 to 3.29 Å). The shortest Ag–P distance is 3.20 Å and Ag–Pb 3.74 Å.", "DFT ends in this structure both from the starting structure and from a learned potential's guess.", "Formation energy: −0.232 eV per atom, from fcc Ag (space group Fm-3m), fcc Pb (space group Fm-3m), black P (space group Cmce; measured enthalpies usually start from red P or else from white P, which lies higher) and orthorhombic S₈ (space group Fddd).", "Magnetism: no moments survive from a start with parallel spins.", "Band gap (LDA): 1.44 eV, direct, at the zone-boundary point k = (0.5, 0, 0). Spin–orbit coupling, which is left out, may narrow this gap. In our tests on 186 insulators with lead, pooled over methods from PBE and r²SCAN to hybrids and G₀W₀, it took 0.3 eV off the gap in the median, and up to 1.4. Here k is in the reciprocal axes of the conventional cell."]}, "run_times": {"this_calculation": ["The learned potential PET-MAD, first guess at the structure, which DFT may not use (92 atoms): 18 s on 4 vCPUs (Intel Xeon).", "LDA single point, 3 runs (92 atoms): from 35 s (8 k-points, spin-polarised) to 1.7 min (24 k-points) on 16 vCPUs, summing to 3.5 min.", "LDA relaxation, 2 runs (92 atoms): 68 s (4 k-points, 9 steps) and 1.9 min (8 k-points, 11 steps) on 16 vCPUs (AMD EPYC).", "LDA single point with band energies, 2 runs (92 atoms, 8 k-points): 51 s (bands at 23 k-points) and 2.9 min (bands at 38 k-points) on 16 vCPUs.", "Together these used 2.8 vCPU-hours."]}}